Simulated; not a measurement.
{"formula": "KCdSbSe3", "space_group": "P2_1/m", "property": "Bader charges", "method": {"name": "r²SCAN+rVV10, with Bader's analysis of the density", "program": "our DFT code", "known_error": "In our tests on over 100 crystals, our DFT code's and VASP's mean charges of an element differed by 0.01 e in the median, and by about 0.3 e at most, in perchlorates, where our DFT code's match a calculation with all the electrons."}, "notes": ["Sites are numbered by element in the order of the structure's list, and are given only where an element's atoms differ by 0.05 e or more.", "A Bader charge is not an oxidation state: in a salt it's usually smaller, and in an alloy it also counts how the atoms share the space.", "Our own script averages the atoms' charges, and gives any maximum of the density on a bond between two like atoms of a non-metal or metalloid to those atoms.", "The values leave out spin–orbit coupling.", "The remaining notes are on the crystal's structure and ground state.", "The gap in r²SCAN+rVV10 is typically 20 to 30% too narrow, by our tests."], "values": {"mean_charges_e": {"K": 0.82, "Cd": 0.72, "Sb": 1.04, "Se": -0.86}, "charges_of_unlike_sites_e": {"Se1": -0.85, "Se2": -0.81, "Se3": -0.91}, "mean_basin_volumes_Å3": {"K": 21.7, "Cd": 20.3, "Sb": 23.4, "Se": 36.5}}, "structure": {"cell": {"a": 8.964, "b": 4.216, "c": 9.894, "beta": 103.39}, "sites": [["K", "2e", 0.1913, 0.25, 0.236], ["Cd", "2e", 0.0968, 0.25, 0.6116], ["Sb", "2e", 0.6643, 0.25, 0.1241], ["Se", "2e", 0.1222, 0.25, 0.8842], ["Se", "2e", 0.5634, 0.25, 0.8564], ["Se", "2e", 0.7868, 0.25, 0.4906]], "relaxed_in": "r²SCAN+rVV10", "starting_structure": "a calculated one from the Alexandria database"}, "ground_state": {"method": "r²SCAN+rVV10", "program": "our DFT code", "energy_above_hull_meV_per_atom": 36, "magnetic_order": "none"}, "notes_on_the_results": {"notes": ["The basins leave out 4% of the cell, where the density is under 0.001 electrons per bohr³."]}, "run_times": {"this_property": ["Our DFT code, r²SCAN+rVV10 single point with Bader charges (12 atoms, 100 k-points): 17 s on 16 vCPUs (Intel Xeon)."]}}